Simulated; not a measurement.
{"defect": "Si in place of Ga", "passivant": "H", "place": "0.8 Å into the GaN from interface 1, the Ga face, (0001), of GaN under Si₃N₄", "stack": "Si₃N₄ on the polar faces of GaN", "series": ["H beside Si on the Ga site of GaN in a stack of Si₃N₄ on the polar faces of GaN, by its depth at interface 1, the Ga face, (0001), of GaN under Si₃N₄"], "model": "The clean cell has 292 atoms and is 11.5 × 11.5 Å in the plane. It repeats 12 Å of GaN and 11 Å of amorphous Si₃N₄, with no vacuum. In the plane the GaN has r²SCAN's lattice constant (a = 3.184 Å). The film is one small network of about 3.0 g/cm³, which stands in for the glass. 10% of its atoms are H, which its band edges and permittivity leave out. Interface 1 has 13 Ga–N bonds to the film. Interface 2 has seven N–Si bonds to the film, with three threefold N atoms left unbonded to it. Both faces' bonding was chosen by counting electrons, to fill every bond and to offset the crystal's polarisation. In r²SCAN the highest filled level, which lies mostly on N in the film, is 0.4 eV over the channel's valence edge. The cell has one twofold N atom, five fourfold N atoms and one fivefold Si atom. The cell is one of 48 networks that were annealed by switching bonds under a model of springs, with 21 H atoms on chosen sorts of site. The learned potential PET-MAD relaxed the lowest, and r²SCAN chose among eight for a low energy, a clean gap, a small field in the channel and a usual density. The cell was aged until 47 anneals and pushes with PET-MAD proposed nothing that r²SCAN put 0.01 eV lower. r²SCAN then relaxed its atoms and its period. A real interface has many local structures, and this is only one.", "method": "Plane-wave PAW DFT in our DFT code, with waves that fade out about a cutoff of 510 eV and end at 561, the one k-point (¼, ¼, ¼) and 0.01 eV of Gaussian smearing. The meta-GGA r²SCAN and the screened hybrid HSE06 each relaxed all the atoms, at a fixed lattice. The learned potential PET-MAD, which knows no charge, relaxed 54 starts of the bare defect and 84 with the passivant, and proposed their forms. Rough neutral single points, and then the relaxed states' orbitals, suggested which charges could be stable with the Fermi level between about 0.0 and 4.8 eV on HSE06's scale below. No charge past ±4 was tried, nor past ±2 in a cell that differs from the clean one only by an O atom or an added H. r²SCAN relaxed the likeliest forms, and any that were built by rule, with the charge +1, 0 or −1 when bare and +2, +1 or 0 with the passivant. In each charge that the bare defect or the passivated one held, it also relaxed any new form among the lowest two that another learned potential found from those forms and 32 or more distortions. For the bare and the passivated defect that search had two rounds, whose starts and forms are counted together, repeats included. The second had more and other distortions, and handed up to twice as many forms to r²SCAN. Since the first binding energies suggested that the two cells had settled differently, each was then also started from the other's stable states, with the passivant taken out or put in as ions. HSE06 relaxed the lowest of them, and further starts. Each charge's lowest state was then solved again with a free spin and a search for lower electronic states. A charge counts only if it stays at the defect, and its periodic images are removed by this study's own solution of Komsa and Pasquarello's model for layered dielectrics. The single points are only of the charges that HSE06 holds. So small a cell can't show a shallow level. A layer's band edges are calculated apart, in the same functional on a k-mesh, and lined up by the potential at its inner atoms. They are the bulk material's, and lack a thin layer's confinement, though a monolayer's are those of the lone sheet. A crystal's have r²SCAN's shift from spin–orbit coupling, which nothing else has, and a glass's lie in the tails of its bands. No energy has vibrations or temperature.", "known_errors": "Against 10 measured activation energies of H₂'s reaction with dangling bonds and of the H's loss, with zero-point terms, HSE06 was 0.35 eV off on average (16% of their size). That missed our marks, but beat predicting no change between like cases. The others' mean misses were: HISS 0.36 eV (17%), r²SCAN 0.39 eV (18%). At the Si and Ge of a channel, its barriers counted from H₂ in the gas were on average 0.33 eV too low (21%), and its energies to free an H atom 0.48 eV too high (18%). Some of the measured barriers count from H₂ dissolved in the oxide, which could move that first error by 0.1 eV (6%) either way. Those are all in Si, SiGe, SiC or SiO₂, and no other material's, passivant's or step's energy was checked. r²SCAN's anharmonic X–H stretches were on average 2.6% from 12 measured ones, some of them on free surfaces. That failed our check, as it did no better between like cases than predicting no change. Against 10 measured levels of dangling bonds at Si and SiC under SiO₂, HSE06 was 0.58 eV off on average (28% of the gap). That failed our check, as it did no better between like cases than predicting no change. On Si its +1/0 levels were on average 0.31 eV too low (28%), and its 0/−1 levels 0.13 eV too high (12%). On SiC those of a C adatom over a second-layer C, which may not be the measured centre, were 2.01 eV too high (62%). On the hollow site, which was tried afterwards, its +1/0 level was 0.43 eV too low (13%), and its 0/−1 level 0.92 eV too high (28%). Against 46 measured levels of main-group defects in bulk crystals, placed in the middle of such stacks' channels, HSE06 gave a value for 43, and was 0.13 eV off on average (7% of the gap). That missed our marks, but beat predicting no change between like cases. Against 24 measured levels of transition metals placed likewise, HSE06 was 0.18 eV off on average (13% of the gap). That passed our check. Against 9 measured levels in insulators, which are less surely assigned, HSE06 gave a value for 7, and was 0.54 eV off on average (8% of the insulator's calculated gap), mostly too low. That missed our marks, but beat predicting no change between like cases. Against 36 measured valence offsets at insulators, HSE06 was 0.73 eV off on average (36% of their size), mostly too low. That missed our marks, but beat predicting no change between like cases. HSE06's isotropic hyperfine couplings were a median of 22% from 9 measured ones. That missed our marks, but beat predicting no change between like cases. This stack's HSE06 barrier for holes from amorphous Si₃N₄ into GaN, at its (0001) face, is 0.10 eV (23%) over the median of 4 laboratories' measurements, which span 1.6 eV. This stack's HSE06 barrier for holes from GaN into amorphous Si₃N₄, at its (000-1) face, is 0.51 eV (11% of the latter layer's calculated gap) under the median of 2 laboratories' measurements. At the nitride's K centre (a dangling bond on Si with three N behind it), HSE06 had the neutral's spin on that Si, as measured, at 6 of 6 sites, and the measured negative U at 2 of 6 sites (with no value at 1). The mean of its two levels was 1.22 eV too low (27% of the gap). This is no independent check. A 4×4 k-mesh moved r²SCAN's formation energies of seven defects by up to 0.03 eV (about 1%) in a stack on Si that is 12 Å wide, and a Si vacancy's by 0.18 eV (about 5%) in one of 11 Å. The search for forms had one round unless the method says two, and it can miss a lower one, above all in a glass. After one round, a harder search put some charge over 0.1 eV lower in r²SCAN in 18 of 70 random defects, by 0.55 eV on average (19% of those formation energies) and up to 1.3. After two, a third round did so in 8 of 50 others, by 0.47 eV on average (23% of those formation energies) and up to 1.0. A state with fewer than two unpaired electrons had our DFT code's light search for lower electronic states, and its standard one lowered none of 180 such states. In 139 defects, VASP's r²SCAN levels on the same structures differed by 0.02 eV on average (0.8% of the first layer's HSE06 gap). In 73 cases drawn at random, a wider search from another seed found a passivated form over 0.1 eV lower in r²SCAN for 21, by up to 3.44 eV (74% of its binding energy). In 69 cases, VASP's r²SCAN binding energy on the same structures differed by 0.03 eV on average (0.5%).", "notes": ["The lone interstitial: In HSE06's charge +1 it brings the new bonds N5–Ga50 and N65–H293.", "In HSE06 the valence band of amorphous Si₃N₄ reaches into the gap of GaN, to 0.53 eV, so a level or a Fermi level under that lies in that band.", "At a level outside the gap of GaN, one of the two charges would in time give its carrier to those bands. It stays at the defect here, since this thin cell's gap is wider or its own atoms hold it.", "With the passivant: In charge +2 it lies 0.3 Å into the amorphous Si₃N₄ from interface 1, the Ga face, (0001), of GaN under Si₃N₄."], "conventions": "Edges, levels and orbitals count from each functional's own valence edge of GaN, where that layer comes nearest to the bare defect, though a lone interstitial inside that layer counts from the edge at its own place. A built-in field makes that edge vary with depth, which moves any energy that changes the charge. A binding energy is what it takes to remove the passivant, and a reaction energy is negative where passivation gives energy off. An energy at an edge or at mid-gap has the Fermi level there in GaN, and each defect in its lowest held charge. Atoms keep their numbers in the clean stack, added ones follow those, and z runs across the layers. Each near atom is at its periodic image nearest the defect, so a bond may cross the cell's edge. An IAO charge is an atom's charge in our DFT code's intrinsic atomic orbitals.", "band_edges_eV": {"HSE06": {"GaN": {"valence": 0.0, "conduction": 3.21}, "amorphous Si₃N₄": {"valence": 0.53, "conduction": 4.98}}, "HISS": {"GaN": {"valence": 0.0, "conduction": 4.06}, "amorphous Si₃N₄": {"valence": 0.44, "conduction": 5.71}}, "TASK": {"GaN": {"valence": 0.0, "conduction": 3.11}, "amorphous Si₃N₄": {"valence": 0.61, "conduction": 5.12}}, "r²SCAN": {"GaN": {"valence": 0.0, "conduction": 2.36}, "amorphous Si₃N₄": {"valence": 0.59, "conduction": 4.15}}, "G₀W₀ from HSE06, in the bulk crystal, on HSE06's scale, with no like correction to the defect's levels": {"known_error": "G₀W₀'s edges aren't shown to be better than the hybrids'. It has no vertex terms or vibrations, its gap of Si is 1.41 eV, or 26% over the 1.12 measured at room temperature, and a start from r²SCAN made seven crystals' gaps 6 to 15% narrower.", "GaN": {"valence": -0.8, "conduction": 3.11}}}, "binding_energy_eV": {"against a free H atom": {"with both in charge +1": {"HSE06": 0.84, "HISS": 0.8, "r²SCAN": 0.92}, "with both in charge 0": {"HSE06": 2.94, "HISS": 3.0, "r²SCAN": 3.0}, "at the valence edge": {"HSE06": 4.77, "HISS": 5.2, "r²SCAN": 4.22}, "at mid-gap": {"HSE06": 3.16, "HISS": 3.17, "r²SCAN": 3.04}, "at the conduction edge": {"HSE06": 2.53, "HISS": 2.94, "r²SCAN": 2.38}}, "against interstitial H, as found at one place 4.9 Å into the GaN": {"at the conduction edge, where HSE06 gives that the charge +1": {"HSE06": 2.02, "r²SCAN": 1.61}}}, "reaction_energy_at_mid-gap_eV": {"exchanging atoms with H₂ molecules": {"HSE06": -0.9, "HISS": -0.91, "r²SCAN": -0.7}}, "effect on the gap of GaN": {"bare, it has the charge +1 across the gap, as a fixed charge or an ionised donor; with the passivant, it has a deep level in the gap": ["HSE06", "HISS", "TASK", "r²SCAN"]}, "lowest_held_charges_as_the_Fermi_level_rises_through_that_gap": {"bare": {"HSE06": ["+1"], "HISS": ["+1"], "TASK": ["+1"], "r²SCAN": ["+1"]}, "passivated": {"HSE06": ["+2", "0"], "HISS": ["+2", "0"], "TASK": ["+2", "0"], "r²SCAN": ["+2", "0"]}}, "charge_transition_levels_eV": {"bare": {"+1/0": {"HSE06": 3.62, "HISS": 4.12, "TASK": 3.39, "r²SCAN": 2.99}, "0/−1": {"HSE06": 3.77, "HISS": 4.35, "TASK": 3.45, "r²SCAN": 3.16}}, "passivated": {"+2/+1, which are never the lowest together in HSE06": {"HSE06": 3.93, "HISS": 4.39, "TASK": 3.66, "r²SCAN": 3.29}, "+2/0": {"HSE06": 2.73, "HISS": 3.16, "TASK": 2.19, "r²SCAN": 2.1}, "+1/0, which are never the lowest together in HSE06": {"HSE06": 1.52, "HISS": 1.92, "TASK": 0.72, "r²SCAN": 0.91}}}, "agreement_of_the_functionals": {"spread_of_the_binding_energy_at_mid-gap": "0.13 eV, or 4% of HSE06's binding energy", "all_give_the_reaction_with_the_elements_one_sign": true}, "bare_at_mid-gap_in_HSE06": [{"charge": "+1", "net_spin_moment_mu_B": 0, "atoms": [{"atom": "Si293", "bonds_angstrom": {"N253": 1.741, "N133": 1.781, "N135": 1.785, "N123": 1.786}, "bond_angles_degrees": [107.4, 107.5, 108.5, 110.0, 111.2, 112.1], "iao_charge": 1.43}], "new_bonds_angstrom": {"N123–Si293": 1.79, "N133–Si293": 1.78, "N135–Si293": 1.78, "N253–Si293": 1.74}, "largest_move_of_a_host_atom_angstrom": {"within 5 Å": 0.18, "beyond": 0.04}, "included_correction_for_periodic_images_eV": 0.12}], "passivated_in_HSE06": [{"charge": "+2", "net_spin_moment_mu_B": 0, "atoms": [{"atom": "Si293", "bonds_angstrom": {"N253": 1.743, "N133": 1.778, "N135": 1.783, "N123": 1.787}, "bond_angles_degrees": [107.4, 107.9, 108.5, 109.4, 111.3, 112.2], "iao_charge": 1.43}, {"atom": "H294", "bonds_angstrom": {"N261": 1.037}, "iao_charge": 0.31}], "new_bonds_angstrom": {"N123–Si293": 1.79, "N133–Si293": 1.78, "N135–Si293": 1.78, "N253–Si293": 1.74, "N261–H294": 1.04}, "largest_move_of_a_host_atom_angstrom": {"within 5 Å": 0.18, "beyond": 0.1}, "included_correction_for_periodic_images_eV": 0.44, "near_atoms_angstrom": {"N135": [0.08, 0.17, -0.97], "Si293": [-0.35, -1.52, -0.58], "N253": [-0.42, -1.65, 1.16], "Ga150": [-1.32, 1.58, -0.44], "Ga142": [1.98, 0.68, -0.3], "H156": [-1.1, 1.57, 2.18], "N133": [-1.94, -1.98, -1.23], "N123": [0.88, -2.66, -1.21], "N240": [2.58, 0.37, 1.63], "N155": [-1.83, 2.06, 1.61], "Si211": [0.85, -2.6, 1.92], "Si198": [-2.03, -1.99, 1.81], "N121": [2.29, 2.47, -1.06], "N129": [-0.8, 3.27, -1.18], "N242": [0.26, 1.24, 3.35], "Si229": [1.95, 1.18, 2.93], "H159": [0.84, 3.62, 1.07], "Ga136": [0.95, 3.77, -0.47], "H294": [3.61, -3.98, 1.45], "N261": [3.96, -4.96, 1.53]}}, {"charge": "+1", "net_spin_moment_mu_B": 1, "atoms": [{"atom": "Si293", "bonds_angstrom": {"N135": 1.722, "N123": 1.755, "N133": 1.756, "N253": 1.883}, "bond_angles_degrees": [104.2, 105.0, 108.4, 110.7, 112.2, 115.6], "iao_charge": 1.44}, {"atom": "H294", "bonds_angstrom": {"N253": 1.03}, "iao_charge": 0.32}, {"atom": "Ga150", "bonds_angstrom": {"N129": 1.977, "N134": 2.002, "N135": 2.201}, "bond_angles_degrees": [104.0, 104.5, 108.4], "iao_charge": 0.56, "iao_charge_in_the_clean_stack": 0.89}], "new_bonds_angstrom": {"N123–Si293": 1.76, "N133–Si293": 1.76, "N135–Si293": 1.72, "N253–Si293": 1.88, "N253–H294": 1.03}, "largest_move_of_a_host_atom_angstrom": {"within 5 Å": 0.34, "beyond": 0.17}, "hirshfeld_spins": {"Ga150": 0.37, "N135": 0.13, "N155": 0.08}, "hyperfine_couplings_MHz": [{"atom": "Ga150", "isotope": "Ga-69", "isotropic": 3466.9, "principal_values": [3400.1, 3410.7, 3590.1]}, {"atom": "N135", "isotope": "N-14", "isotropic": 92.2, "principal_values": [86.5, 86.8, 103.1]}, {"atom": "N155", "isotope": "N-14", "isotropic": 54.6, "principal_values": [51.3, 51.5, 60.9]}, {"atom": "Ga142", "isotope": "Ga-69", "isotropic": 46.7, "principal_values": [43.0, 44.0, 53.1]}], "localised_orbitals": [{"eV": 2.34, "spin": "up", "filling": 1.0, "share_on_the_near_atoms": 0.66, "largest_shares": {"Ga150": 0.33, "N135": 0.13, "N155": 0.08, "H294": 0.06}}], "included_correction_for_periodic_images_eV": 0.12}, {"charge": "0", "net_spin_moment_mu_B": 0, "atoms": [{"atom": "Si293", "bonds_angstrom": {"N135": 1.734, "N253": 1.761, "N133": 1.78, "N123": 1.782}, "bond_angles_degrees": [106.2, 108.5, 109.7, 110.2, 110.9, 111.3], "iao_charge": 1.43}, {"atom": "H294", "bonds_angstrom": {"Ga150": 1.724}, "iao_charge": -0.2}], "new_bonds_angstrom": {"N123–Si293": 1.78, "N133–Si293": 1.78, "N135–Si293": 1.73, "Ga150–H294": 1.72, "N253–Si293": 1.76}, "largest_move_of_a_host_atom_angstrom": {"within 5 Å": 0.35, "beyond": 0.11}, "included_correction_for_periodic_images_eV": 0.0}], "hydrogen's_vibrations_in_r²SCAN": {"charge": "+2", "stretches_with_only_that_bond's_atoms_moving_per_cm": [{"bond": "N261–H294", "length_angstrom": 1.04, "with_H": {"harmonic": 3077, "anharmonic_fundamental": 2820}, "with_D": {"harmonic": 2248, "anharmonic_fundamental": 2113}}], "harmonic_modes_of_its_H_with_all_other_atoms_held_per_cm": [1128, 1196, 2983], "their_zero_point_energy_eV": {"H": 0.329, "D": 0.233}}, "higher_forms_with_the_passivant": {"charge +2": {"r²SCAN": [{"eV_higher": 0.21, "net_spin_moment_mu_B": 0, "new_bonds_angstrom": {"N123–Si293": 1.79, "N133–Si293": 1.77, "N135–Si293": 1.78, "N253–Si293": 1.75, "N276–H294": 1.05}}, {"eV_higher": 0.35, "net_spin_moment_mu_B": 0, "new_bonds_angstrom": {"N123–Si293": 1.78, "N133–Si293": 1.78, "N135–Si293": 1.78, "N243–H294": 1.03, "N253–Si293": 1.75}}, {"eV_higher": 0.78, "net_spin_moment_mu_B": 0, "new_bonds_angstrom": {"N123–Si293": 1.76, "N133–Si293": 1.75, "N135–Si293": 1.76, "N253–Si293": 1.87, "N253–H294": 1.03}}, {"eV_higher": 0.97, "net_spin_moment_mu_B": 0, "new_bonds_angstrom": {"N123–Si293": 1.78, "N133–Si293": 1.79, "N135–Si293": 1.78, "N238–H294": 1.02, "N253–Si293": 1.75}}, {"eV_higher": 1.68, "net_spin_moment_mu_B": 0, "new_bonds_angstrom": {"N123–Si293": 1.78, "N133–Si293": 1.77, "N135–Si293": 1.82, "N135–H294": 1.02, "N253–Si293": 1.72}, "broken_bonds_angstrom": {"Ga120–N135": 3.07}}, {"eV_higher": 1.95, "net_spin_moment_mu_B": 0, "new_bonds_angstrom": {"N123–Si293": 1.76, "N133–Si293": 1.77, "N135–Si293": 1.79, "N135–H294": 1.02, "N253–Si293": 1.74}, "broken_bonds_angstrom": {"N135–Ga150": 3.06}}, {"eV_higher": 2.0, "net_spin_moment_mu_B": 0, "new_bonds_angstrom": {"N123–Si293": 1.79, "N126–H294": 1.01, "N133–Si293": 1.78, "N135–Si293": 1.79, "N253–Si293": 1.74}, "broken_bonds_angstrom": {"Ga111–N126": 2.93}}, {"eV_higher": 2.34, "net_spin_moment_mu_B": 0, "new_bonds_angstrom": {"N123–Si293": 1.81, "N123–H294": 1.03, "N133–Si293": 1.76, "N135–Si293": 1.77, "N253–Si293": 1.73}, "broken_bonds_angstrom": {"N123–Ga141": 2.6}}]}, "charge +1": {"HSE06": [{"eV_higher": 0.15, "net_spin_moment_mu_B": 1, "new_bonds_angstrom": {"N123–Si293": 1.76, "N133–Si293": 1.77, "N135–Si293": 1.76, "N135–H294": 1.05, "Ga150–H294": 1.9, "N253–Si293": 1.74}, "broken_bonds_angstrom": {"N135–Ga150": 2.92}}], "r²SCAN": [{"eV_higher": 0.14, "net_spin_moment_mu_B": 1, "new_bonds_angstrom": {"N123–Si293": 1.76, "N133–Si293": 1.77, "N135–Si293": 1.76, "N135–H294": 1.06, "Ga150–H294": 1.87, "N253–Si293": 1.74}, "broken_bonds_angstrom": {"N135–Ga150": 2.91}}, {"eV_higher": 0.25, "net_spin_moment_mu_B": 1, "new_bonds_angstrom": {"N123–Si293": 1.77, "N133–Si293": 1.75, "N135–Si293": 1.78, "N135–H294": 1.06, "Ga142–H294": 1.89, "N253–Si293": 1.74}, "broken_bonds_angstrom": {"N135–Ga142": 2.94}}, {"eV_higher": 0.5, "net_spin_moment_mu_B": 1, "new_bonds_angstrom": {"N123–Si293": 1.79, "N126–H294": 1.01, "N133–Si293": 1.78, "N135–Si293": 1.76, "N253–Si293": 1.75}, "broken_bonds_angstrom": {"N126–Ga142": 3.02}}, {"eV_higher": 0.61, "net_spin_moment_mu_B": 1, "new_bonds_angstrom": {"Ga120–H294": 1.9, "N123–Si293": 1.79, "N133–Si293": 1.78, "N135–Si293": 1.82, "N135–H294": 1.07, "N253–Si293": 1.72}, "broken_bonds_angstrom": {"Ga120–N135": 2.94}}, {"eV_higher": 1.52, "net_spin_moment_mu_B": 1, "new_bonds_angstrom": {"Ga120–H294": 1.89, "N123–Si293": 1.8, "N133–Si293": 1.78, "N135–Si293": 1.79, "N253–Si293": 1.74}}]}, "charge 0": {"r²SCAN": [{"eV_higher": 1.32, "net_spin_moment_mu_B": 0, "new_bonds_angstrom": {"N123–Si293": 1.79, "N126–H294": 1.02, "N133–Si293": 1.79, "N135–Si293": 1.71, "Ga142–Ga150": 2.51, "N253–Si293": 1.77}, "broken_bonds_angstrom": {"N126–Ga142": 3.22}}, {"eV_higher": 1.48, "net_spin_moment_mu_B": 0, "new_bonds_angstrom": {"N123–Si293": 1.78, "N133–Si293": 1.78, "N135–Si293": 1.7, "N253–Si293": 1.79, "N276–H294": 1.05}}, {"eV_higher": 1.63, "net_spin_moment_mu_B": 0, "new_bonds_angstrom": {"Ga111–H294": 1.88, "Ga120–H294": 1.68, "N123–Si293": 1.8, "N133–Si293": 1.79, "N135–Si293": 1.78, "N253–Si293": 1.74}}, {"eV_higher": 1.82, "net_spin_moment_mu_B": 0, "new_bonds_angstrom": {"N123–Si293": 1.75, "N133–Si293": 1.76, "N135–Si293": 1.69, "N253–Si293": 1.91, "N253–H294": 1.04}}, {"eV_higher": 2.18, "net_spin_moment_mu_B": 0, "new_bonds_angstrom": {"N123–Si293": 1.78, "N133–Si293": 1.79, "N135–Si293": 1.7, "N238–H294": 1.02, "N253–Si293": 1.78}, "broken_bonds_angstrom": {"Ga150–N155": 2.49}}, {"eV_higher": 2.33, "net_spin_moment_mu_B": 0, "new_bonds_angstrom": {"N123–Si293": 1.84, "N133–Si293": 1.84, "N135–Si293": 1.93, "N135–H294": 1.03, "N253–Si293": 1.83}, "broken_bonds_angstrom": {"Ga120–N135": 2.91}}]}}, "run_times": ["r²SCAN relaxation in our DFT code, 19 runs (292 to 293 atoms): 60 to 903 s each on 16 vCPUs (AMD EPYC, Intel Xeon).", "search of the defect's forms with the learned potential PET-MAD, 6 runs (292 to 293 atoms): 203 to 725 s each on 16 vCPUs (AMD EPYC, Intel Xeon).", "r²SCAN single point with a search for lower states in our DFT code, 4 runs (292 to 293 atoms): 124 to 408 s each on 16 vCPUs (AMD EPYC, Intel Xeon).", "r²SCAN rough single points on the proposed forms in our DFT code, 20 runs (292 to 293 atoms): 59 to 339 s each on 16 vCPUs (AMD EPYC, AMD EPYC 9755, AMD EPYC 9R45, Intel Xeon, Intel Xeon 6975P-C).", "r²SCAN relaxation in our DFT code, 50 runs (292 to 293 atoms): 12 to 36 s each on one H100.", "relaxations with a learned potential, and not DFT, 15 runs (292 to 293 atoms): 7 to 28 s each on one shared H100.", "r²SCAN single point with a search for lower states in our DFT code, 8 runs (292 to 293 atoms): 12 to 20 s each on one H100.", "HSE06 relaxation in our DFT code (292 atoms): 520 s on 16 vCPUs (AMD EPYC).", "HSE06 single point with a search for lower states in our DFT code (292 atoms): 599 s on 32 vCPUs (AMD EPYC).", "HSE06 relaxation in our DFT code, 15 runs (292 to 293 atoms): 17 to 53 s each on one H100.", "HSE06 single point with a search for lower states in our DFT code, 10 runs (292 to 293 atoms): 38 to 53 s each on one H100.", "HISS single point with a search for lower states in our DFT code, 6 runs (292 to 293 atoms): 52 to 56 s each on one H100.", "HISS single point with a search for lower states in our DFT code (292 atoms): 620 s on 32 vCPUs (AMD EPYC).", "TASK single point with a search for lower states in our DFT code, 6 runs (292 to 293 atoms): 12 to 26 s each on one H100.", "TASK single point with a search for lower states in our DFT code (292 atoms): 135 s on 16 vCPUs (AMD EPYC).", "r²SCAN displacements of hydrogen in our DFT code (293 atoms): 1,249 s on 16 vCPUs (Intel Xeon 6975P-C)."]}